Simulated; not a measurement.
{"formula": "RbBe2AlF8", "space_group": "R-3m", "property": "spin–orbit splittings at the band edges", "method": {"name": "r²SCAN with spin–orbit coupling", "program": "dft", "known_error": "In our tests on 11 semiconductors with no atom heavier than tellurium, r²SCAN's split-off energies were typically 5% under the measured ones (in Carrier and Wei, arXiv:cond-mat/0403409), while its gaps are usually too narrow, and its spin splittings have had only one test against measurement (Sakano et al., arXiv:1205.3005)."}, "notes": ["The bands, and so the gap, were made self-consistent with spin–orbit coupling, with no atom moved.", "The crystal has an inversion, which with time reversal keeps every level twofold, so no band's spins are split.", "Coordinates of k are in the reciprocal axes of the conventional cell.", "The remaining notes are on the crystal's structure and ground state.", "The gap of a halide in r²SCAN is typically 25 to 35% too narrow, by our tests."], "values": {"r²SCAN_gap_without_the_coupling_eV": 7.68, "r²SCAN_gap_with_the_coupling_eV": 7.66, "valence_top_at": "zone-boundary point k = (0, 0, 1.5)", "conduction_bottom_at": "Γ", "valence_spin_splitting_meV": 0, "valence_spin_splitting_coefficient_α_eV_Å": 0, "conduction_spin_splitting_meV": 0, "conduction_spin_splitting_coefficient_α_eV_Å": 0}, "structure": {"cell": {"a": 5.03, "c": 23.378}, "sites": [["Rb", "3a", 0, 0, 0], ["Be", "6c", 0, 0, 0.2365], ["Al", "3b", 0, 0, 0.5], ["F", "6c", 0, 0, 0.2999], ["F", "18h", 0.1667, 0.8333, 0.2118]], "relaxed_in": "r²SCAN", "starting_structure": "a calculated one from the Alexandria database"}, "ground_state": {"method": "r²SCAN", "program": "dft", "energy_above_hull_meV_per_atom": 23, "magnetic_order": "none"}, "notes_on_the_results": {"notes": ["Without the coupling, neither edge is a threefold level that lies clear of the other bands, so no split-off energy is given."]}, "run_times": {"this_property": ["r²SCAN+SOC single point with band energies (12 atoms, 64 k-points, with a search for the band edges over many further k-points): 8 s on 16 vCPUs (Intel Xeon)."]}}